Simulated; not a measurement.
{"material": "amorphous AlN", "defect": "Sc in place of Al", "method": "These results are calculated by density functional theory, in the hybrid HSE06 unless a key names another functional. The film is modelled by 6 periodic cells, with no surface, which were chosen from 12 for a low energy and a wide gap. First the learned potential PET-MAD-S 1.6 quenched them from the melt at about 100 K/ps, with springs to keep hot anions from pairing. r²SCAN then aged each by keeping whichever of over 100 local disturbances lowered it, and r²SCAN+rVV10 relaxed it to zero stress. Plain r²SCAN then relaxed its atoms once more. Each site is a random Al atom of a cell. The film only relaxes about the defect, and isn't melted or annealed with it, so an impurity that was there during growth may be bonded otherwise. Our plane-wave PAW DFT code relaxed each charge at fixed volume and spin, first in r²SCAN (500 eV) from distorted starts and from the neighbouring charges' structures, and then in HSE06 (450 eV) from the best of those, at the k-point (¼, ¼, ¼), with Γ too for the band edges. Spin–orbit coupling and zero-point motion are left out. Charged cells have Kumagai and Oba's correction, and vertical levels that of Gake et al., both in our own code, with the film's dielectric constants from perturbation theory in r²SCAN, at Γ in one to three of its cells.", "known_error": "In our tests, mostly on vacancies, H and main-group guests in oxides and nitrides, a site's thermodynamic level in HSE06 moved by 0.05 eV in VASP at the same structures (root mean square), by 0.2 in a cell four times as large, and by 0.2 with 60% more starts, which moved a mean of six sites by 0.1. Most hardly moved, and a few by 1 eV or more. Those starts moved HSE06's vertical levels by 0.4 eV, and formation energies in both HSE06 and r²SCAN by 0.2, apart from two sites in Si₃N₄. Where we compared them, HSE06's gaps of such cells lay from about 1.5 eV under measured ones (SiO₂ and AlN) to about 1 over (Nb₂O₅), so whether a level near an edge is in a real film's gap isn't settled.", "check_against_measurements": "We found no measured level of an identified defect in an amorphous nitride. In HSE06, eleven vertical levels in amorphous oxides were 0.9 eV from measured absorption, photoemission and detrapping energies (root mean square), which misses our bar of 0.6, though an absorption also has the attraction that these leave out. The error in a change was 1.2 eV, against 2.1 for predicting none. HSE06's thermodynamic levels in two silicate glasses failed against redox potentials in melts: under 80% of pairs were in order, and changes were worse than predicting none. A melt compensates each charge and these cells don't, and the errors follow the defect's charge, by about 1 eV for each unit.", "definitions": "A level is the Fermi level at which two relaxed charges are equal in energy, whatever barrier lies between them. A vertical level keeps the atoms of its first charge, and has no attraction between electron and hole. Each method's edges are its own highest filled and lowest empty levels of the same cell with nothing added. They can be tail states, and they and the film's own traps can lie on the miscoordinated atoms that a fast quench leaves. U is the level at which a charge gains an electron less that at which it loses one. It is given only at sites where every carrier is on or beside the defect, and the spin on the Sc changes in both steps with no bond between anions made or broken, so its mean needn't be the difference of the mean levels. A carrier counts as spread if under about half of it lies in a sphere of 15 atoms' volume. So small a cell can't hold a shallow, hydrogen-like state. A state with no unpaired electron is spin-restricted. Each method has its own state of each charge, which is the lowest that it found, except that one with a spread carrier has to be 0.7 eV lower to count, and one with a carrier trapped elsewhere 0.5 eV. Charges that weren't tried can be lower, as the film itself can trap further carriers. A bond is any contact within 0.45 Å of the covalent radii's sum that no third atom bridges at over 80°. Formation energies have the Fermi level at the method's own valence edge, and exchange atoms with hcp Sc and fcc Al. They leave out what the glass itself gained, where undoing the defect shows a gain. If the Sc held all the change, its formal valence would be the charge plus 3. An atom's spin or share is that in its Voronoi cell.", "charges_tried": ["+1", "0", "−1"], "site": "6 of 6", "place_angstrom": [5.08, 8.02, 9.23], "bonds_of_the_Al_that_was_there_in_r2scan": "N at 1.80, N at 1.83, N at 1.89, N at 1.98 Å", "the_host_cells_atoms_by_number_of_bonds_in_r2scan": {"Al": {"4": 51, "5": 3}, "N": {"3": 1, "4": 49, "5": 4}}, "structure_before_relaxing_made_from_the_r2scan_host": {"lattice_angstrom": [[10.345, -0.01, -0.03], [-0.01, 10.449, 0.136], [-0.03, 0.136, 10.866]], "positions_angstrom": {"Al1": [2.64, 5.75, 8.43], "Al2": [3.62, 6.28, 2.15], "Al3": [2.04, 7.48, 6.22], "Al4": [5.3, 8.12, 1.53], "Al5": [7.94, 7.96, 10.66], "Al6": [5.84, 3.14, 5.08], "Al7": [6.92, 2.48, 2.46], "Al8": [7.65, 4.36, 9.12], "Al9": [6.53, 1.86, 7.75], "Al10": [9.34, 6.82, 5.36], "Al11": [10.36, 9.59, 3.05], "Al12": [4.44, 0.67, 1.73], "Al13": [5.62, 0.11, 3.79], "Al14": [2.45, 4.37, 10.92], "Al15": [2.85, 9.92, 7.93], "Al16": [1.67, 7.42, 3.79], "Al17": [7.8, 7.5, 7.73], "Al18": [8.33, 1.03, 4.96], "Al19": [0.64, 2.03, 5.98], "Al20": [1.8, 2.66, 8.92], "Al21": [5.23, 5.73, 10.55], "Al22": [6.14, 2.59, 10.86], "Al23": [9.36, 6.73, 2.47], "Al24": [0.4, 8.05, 8.86], "Al25": [0.54, 1.56, 3.34], "Al26": [3.15, 2.39, 3.88], "Al27": [5.68, 9.65, 6.61], "Al28": [4.69, 4.04, 8.49], "Al29": [10.06, 10.11, 10.99], "Al30": [8.53, 9.84, 7.49], "Al31": [0.27, 9.4, 5.95], "Al32": [2.78, 9.32, 10.89], "Al33": [9.11, 4.09, 4.35], "Al34": [3.48, 5.15, 5.01], "Al35": [10.17, 5.59, 10.41], "Al36": [7.68, 0.61, 10.3], "Al37": [5.56, 6.44, 7.21], "Al38": [9.65, 2.34, 0.02], "Al39": [3.6, 1.76, 6.74], "Al40": [4.8, 7.65, 4.52], "Al41": [7.97, 4.5, 6.61], "Al42": [4.19, 0.7, 9.64], "Al43": [6.62, 5.7, 3.8], "Al44": [1.18, 4.6, 2.5], "Al45": [2.92, 10.09, 4.82], "Al46": [0.63, 4.9, 7.14], "Al47": [1.4, 7.38, 0.96], "Al48": [4.95, 3.97, 2.18], "Al49": [7.71, 8.61, 4.57], "Al50": [1.81, 1.55, 1.06], "Al51": [8.36, 4.76, 1.29], "Al52": [7.67, 10.29, 2.05], "Al53": [9.46, 1.95, 8.0], "N54": [5.98, 4.13, 9.87], "N55": [0.46, 7.91, 2.46], "N56": [3.27, 7.87, 1.24], "N57": [9.7, 2.33, 4.52], "N58": [6.03, 7.5, 10.78], "N59": [3.22, 0.49, 0.4], "N60": [3.07, 8.22, 4.76], "N61": [5.84, 9.87, 2.08], "N62": [0.7, 6.13, 8.79], "N63": [7.28, 4.28, 4.94], "N64": [0.55, 7.65, 5.19], "N65": [1.05, 10.38, 4.45], "N66": [7.84, 1.72, 0.98], "N67": [8.13, 6.94, 3.87], "N68": [2.37, 2.3, 5.52], "N69": [3.87, 0.68, 3.49], "N70": [0.99, 8.83, 10.5], "N71": [4.44, 6.21, 8.76], "N72": [2.98, 4.07, 9.14], "N73": [9.6, 5.1, 5.93], "N74": [1.31, 5.5, 0.75], "N75": [8.6, 8.37, 6.25], "N76": [0.31, 0.53, 1.61], "N77": [4.03, 4.94, 0.94], "N78": [1.45, 8.81, 7.45], "N79": [6.04, 1.22, 9.56], "N80": [8.82, 8.44, 8.93], "N81": [5.07, 6.1, 5.5], "N82": [7.96, 3.04, 7.82], "N83": [8.89, 6.48, 0.65], "N84": [5.23, 2.29, 1.53], "N85": [1.81, 2.74, 2.59], "N86": [3.94, 10.38, 6.47], "N87": [1.17, 2.86, 10.68], "N88": [6.04, 8.19, 7.69], "N89": [8.58, 10.01, 3.69], "N90": [6.69, 1.64, 4.13], "N91": [2.9, 1.29, 8.42], "N92": [3.86, 9.33, 9.39], "N93": [2.34, 5.64, 6.58], "N94": [5.27, 6.83, 2.89], "N95": [7.3, 5.74, 7.82], "N96": [5.13, 2.9, 6.97], "N97": [8.31, 9.46, 0.56], "N98": [9.69, 4.82, 2.73], "N99": [4.41, 3.75, 4.01], "N100": [9.81, 0.56, 6.61], "N101": [7.1, 0.41, 6.77], "N102": [9.38, 1.06, 9.64], "N103": [6.82, 4.38, 2.23], "N104": [5.96, 9.05, 4.88], "N105": [8.92, 4.17, 10.49], "N106": [0.53, 3.06, 7.61], "N107": [2.39, 5.72, 3.46], "Sc108": [5.08, 8.02, 9.23]}}, "gap_in_hse06_ev": 3.47, "gap_in_r2scan_ev": 2.75, "levels": [{"charges": "+1/0", "above_valence_edge_in_hse06_ev": 0.55, "below_conduction_edge_in_hse06_ev": 2.92, "above_valence_edge_in_r2scan_ev": 0.06, "notes_on_hse06": ["Here a carrier lies mainly on the film's atoms beyond the defect's first neighbours at charge +1, in a trap that the film has anyway or that the defect made."]}, {"charges": "0/−1", "above_valence_edge_in_hse06_ev": 3.36, "below_conduction_edge_in_hse06_ev": 0.11, "above_valence_edge_in_r2scan_ev": 3.17, "notes_on_hse06": ["Here a carrier lies mainly on the film's atoms beyond the defect's first neighbours at charge −1, in a trap that the film has anyway or that the defect made."]}], "states_in_hse06": [{"charge": "+1", "unpaired_electrons": 1, "carriers": "some trapped elsewhere in the film", "lowest_of_the_charges_tried_at_fermi_levels": "below 0.55 eV", "formation_energy_in_r2scan_ev": 0.18, "correction_included_in_hse06_ev": 0.25, "bonds_of_the_added_Sc": "N at 1.99, N at 2.04, N at 2.05, N at 2.08 Å", "atoms_with_most_spin": [{"atom": "N68", "spin": 0.76, "from_the_added_atom_angstrom": 6.6, "bonds": "Al at 1.86, Al at 1.87, Al at 1.88 Å"}], "other_minima": [{"uncorrected_energy_over_this_in_hse06_ev": 0.27, "unpaired_electrons": 1}], "unpaired_electrons_tried_in_either_method": [1], "starts": {"HSE06": 3, "r²SCAN": 12}, "largest_force_ev_per_angstrom": 0.024, "relaxed_positions_of_atoms_that_moved_over_0.15_angstrom": {"Al21": [5.76, 5.52, 11.27], "Al28": [4.74, 4.2, 8.59], "Al48": [4.82, 3.88, 2.28], "N58": [6.2, 7.36, 10.97], "N68": [2.36, 2.15, 5.54], "N71": [4.41, 6.07, 8.41], "N81": [5.15, 6.09, 5.36], "N103": [6.74, 4.49, 2.03], "Sc108": [5.0, 7.8, 9.32]}}, {"charge": "0", "unpaired_electrons": 0, "lowest_of_the_charges_tried_at_fermi_levels": "above 0.55 eV and below 3.36 eV", "formation_energy_in_r2scan_ev": 0.23, "bonds_of_the_added_Sc": "N at 2.00, N at 2.03, N at 2.04, N at 2.08 Å", "unpaired_electrons_tried_in_either_method": [0], "starts": {"HSE06": 2, "r²SCAN": 10}, "largest_force_ev_per_angstrom": 0.014, "relaxed_positions_of_atoms_that_moved_over_0.15_angstrom": {"Al21": [5.76, 5.51, 11.27], "Al28": [4.74, 4.19, 8.58], "Al48": [4.81, 3.87, 2.28], "N58": [6.19, 7.36, 10.98], "N71": [4.42, 6.07, 8.43], "N103": [6.75, 4.49, 2.02], "Sc108": [5.0, 7.81, 9.33]}}, {"charge": "−1", "unpaired_electrons": 1, "carriers": "some trapped elsewhere in the film", "lowest_of_the_charges_tried_at_fermi_levels": "above 3.36 eV", "formation_energy_in_r2scan_ev": 3.4, "correction_included_in_hse06_ev": 0.09, "bonds_of_the_added_Sc": "N at 2.00, N at 2.04, N at 2.05, N at 2.08 Å", "shortest_new_or_shortened_unbridged_contacts_between_the_films_cations": ["Al30–Al36 at 2.71 Å"], "atoms_with_most_spin": [{"atom": "Al36", "spin": 0.31, "from_the_added_atom_angstrom": 4.0, "bonds": "N at 1.89, N at 1.91, N at 1.95, Al at 2.71 Å"}, {"atom": "Al30", "spin": 0.2, "from_the_added_atom_angstrom": 4.4, "bonds": "N at 1.89, N at 1.89, N at 1.96, N at 2.23, Al at 2.71 Å"}, {"atom": "N101", "spin": 0.1, "from_the_added_atom_angstrom": 4.5, "bonds": "Al at 1.86, Al at 1.89, Al at 1.89, Al at 2.10 Å"}], "other_minima": [{"uncorrected_energy_over_this_in_hse06_ev": 0.56, "unpaired_electrons": 1, "carriers": "on or beside the defect"}], "unpaired_electrons_tried_in_either_method": [1], "starts": {"HSE06": 2, "r²SCAN": 11}, "largest_force_ev_per_angstrom": 0.024, "relaxed_positions_of_atoms_that_moved_over_0.15_angstrom": {"Al21": [5.77, 5.5, 11.27], "Al22": [6.29, 2.51, 10.86], "Al28": [4.77, 4.18, 8.6], "Al36": [7.74, 0.3, 9.84], "Al37": [5.62, 6.42, 7.06], "Al48": [4.81, 3.85, 2.25], "Al52": [7.7, 10.42, 1.93], "N58": [6.2, 7.36, 10.97], "N66": [7.94, 1.85, 1.07], "N71": [4.45, 6.07, 8.43], "N80": [8.87, 8.28, 8.96], "N81": [5.14, 6.09, 5.36], "N101": [7.05, 0.48, 6.56], "N103": [6.74, 4.54, 2.04], "Sc108": [5.03, 7.82, 9.31]}}]}